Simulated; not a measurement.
{"material": "amorphous Sc₀.₉Si₀.₁O₁.₅₅ on 3C-SiC", "family": "amorphous insulators on silicon, germanium and other cubic channels", "design": {"channel": "3C-SiC", "host": "Sc", "guest": "Si", "share": 0.1, "nitrogen": 0}, "what": "one periodic stack of amorphous Sc₀.₉Si₀.₁O₁.₅₅ and 3C-SiC(001), with two interfaces", "formula": "Sc30C60O71Si73", "method": "A stack is periodic, with two abrupt interfaces on 3C-SiC(001), and has no native oxide, interlayer, hydrogen or fixed charge. Both of the channel's faces end in Si. The insulator has just enough extra anions to take the electrons of the faces' cut bonds. The insulator was melted and quenched between the faces by the learned potential PET-MAD, with every mass set to 25 u, under restraints that keep the channel whole, its back bonds free of anions, the anions apart and the film unpolarised. Then r²SCAN relaxed it for up to about eight steps at one k-point, with the channel's inner planes held, and lined up the two sides by the potentials at their atoms. The insulator's edges are medians over 6 cells of the glass alone, which PET-MAD quenched and r²SCAN relaxed. They are from PBE0 with 1/ε∞ of exact exchange, in one snapshot of PET-MAD's zero-point and 300 K vibrations. The channel's edges are HSE06's at r²SCAN's lattice, with the valence edge raised as spin–orbit coupling raises r²SCAN's. The code is our DFT code, but for the channel's lattice and spin–orbit shift and the glass's ε∞, which are VASP's.", "check_against_measurements": {"summary": "This method failed its check, against internal photoemission from one group on 12 channels and photoemission from seven groups on silicon. Between channels, a change in the insulator's conduction edge over the channel's valence edge was 0.68 eV off (root mean square), where 0.5 was allowed and predicting no change gives 0.70. A change of insulator was 0.69 eV off for electrons, against 0.64, and 0.87 for holes, against 0.92. Without silica, both were about twice as far off as predicting no change. Against internal photoemission, the conduction edges of insulators other than silica lay 0.5 eV too low on silicon, on average, and 0.5 eV too high on germanium. Barriers for holes were 0.7 eV too high on average, and Al₂O₃'s and HfO₂'s on silicon 0.9 to 2.3 eV too high. Nine of the alloy channels weren't compared, SiGe among them. The channel's gap, which the barrier for electrons subtracts, is unchecked, as are the density, the permittivity and the bonds.", "properties": {}}, "caveats": ["The potential feels no long-range field, and it sets where the ions near the interface end up, and so the interface's dipole. Melting eight pairs again in r²SCAN moved their mean barriers by up to 0.7 eV, and the standard errors leave that out.", "A stack has a gap if r²SCAN gives it over 0.3 eV at its one k-point. The others are averaged in, and the mean is unsound if they are the majority.", "By our own rule, a cell is partly crystallised if its cations' strongest Bragg peak is over half a perfect crystal's. Glassy ones have 0.15 to 0.4 of it, and some lie between.", "The hybrid's gaps of these glasses can miss those of real films by about 2 eV either way. Silica's is 9.9 eV against a measured 8.9 (Afanas'ev and Stesmans, 2000)."], "this_stack": {"electron_barrier_ev": 3.135, "hole_barrier_ev": 0.808, "r2scan_gap_at_one_k_point_ev": 2.426}, "mean_of_all_stacks": {"electron_barrier_ev": 2.749, "hole_barrier_ev": 1.195, "percent_with_a_gap": 100.0}, "partly_crystallised": false, "strongest_bragg_peak_of_the_cations": 0.389, "mean_atom_of_the_channel_faces": {"bonds_to_insulator_anions": 2.05, "bonds_to_insulator_cations": 0.0, "bonds_along_the_face": 0.0, "share_with_under_four_bonds": 0.0}, "largest_force_left_ev_angstrom": 0.101, "quench_ps": 13.8, "structure_from_learned_potential": {"lattice_angstrom": [[8.708, 4.354, 0.0], [-4.354, 8.708, 0.0], [0.0, 0.0, 29.1]], "sites_fractional": [["Si", 0.9933, 0.0145, 0.4625], ["Si", 0.2848, 0.0946, 0.4403], ["Si", 0.2101, 0.4053, 0.4461], ["Si", 0.4897, 0.495, 0.4453], ["Si", 0.4153, 0.8036, 0.4434], ["Si", 0.6917, 0.8952, 0.4446], ["Si", 0.5731, 0.1893, 0.4491], ["Si", 0.9232, 0.3216, 0.4585], ["Si", 0.7689, 0.5982, 0.4534], ["Si", 0.1246, 0.7249, 0.4535], ["C", 0.2459, 0.2532, 0.4083], ["C", 0.3509, 0.9476, 0.4076], ["C", 0.4508, 0.6481, 0.409], ["C", 0.5474, 0.3441, 0.4115], ["C", 0.6446, 0.0507, 0.4115], ["C", 0.7453, 0.7446, 0.4112], ["C", 0.8493, 0.4552, 0.4171], ["C", 0.9448, 0.1584, 0.4195], ["C", 0.0483, 0.8584, 0.4155], ["C", 0.1515, 0.5614, 0.4145], ["Si", 0.0926, 0.2009, 0.3748], ["Si", 0.1945, 0.8992, 0.3737], ["Si", 0.2983, 0.6025, 0.3733], ["Si", 0.3986, 0.299, 0.3723], ["Si", 0.4998, 0.0003, 0.3719], ["Si", 0.6004, 0.6978, 0.3723], ["Si", 0.7024, 0.3982, 0.3757], ["Si", 0.8005, 0.1038, 0.3767], ["Si", 0.9018, 0.7996, 0.3762], ["Si", 0.9985, 0.5053, 0.3765], ["C", 0.15, 0.05, 0.3367], ["C", 0.45, 0.15, 0.3367], ["C", 0.35, 0.45, 0.3367], ["C", 0.65, 0.55, 0.3367], ["C", 0.55, 0.85, 0.3367], ["C", 0.85, 0.95, 0.3367], ["C", 0.75, 0.25, 0.3367], ["C", 0.05, 0.35, 0.3367], ["C", 0.95, 0.65, 0.3367], ["C", 0.25, 0.75, 0.3367], ["Si", 0.0, 0.0, 0.2992], ["Si", 0.3, 0.1, 0.2992], ["Si", 0.2, 0.4, 0.2992], ["Si", 0.5, 0.5, 0.2992], ["Si", 0.4, 0.8, 0.2992], ["Si", 0.7, 0.9, 0.2992], ["Si", 0.6, 0.2, 0.2992], ["Si", 0.9, 0.3, 0.2992], ["Si", 0.8, 0.6, 0.2992], ["Si", 0.1, 0.7, 0.2992], ["C", 0.25, 0.25, 0.2618], ["C", 0.35, 0.95, 0.2618], ["C", 0.45, 0.65, 0.2618], ["C", 0.55, 0.35, 0.2618], ["C", 0.65, 0.05, 0.2618], ["C", 0.75, 0.75, 0.2618], ["C", 0.85, 0.45, 0.2618], ["C", 0.95, 0.15, 0.2618], ["C", 0.05, 0.85, 0.2618], ["C", 0.15, 0.55, 0.2618], ["Si", 0.1, 0.2, 0.2244], ["Si", 0.2, 0.9, 0.2244], ["Si", 0.3, 0.6, 0.2244], ["Si", 0.4, 0.3, 0.2244], ["Si", 0.5, 1.0, 0.2244], ["Si", 0.6, 0.7, 0.2244], ["Si", 0.7, 0.4, 0.2244], ["Si", 0.8, 0.1, 0.2244], ["Si", 0.9, 0.8, 0.2244], ["Si", 1.0, 0.5, 0.2244], ["C", 0.15, 0.05, 0.187], ["C", 0.45, 0.15, 0.187], ["C", 0.35, 0.45, 0.187], ["C", 0.65, 0.55, 0.187], ["C", 0.55, 0.85, 0.187], ["C", 0.85, 0.95, 0.187], ["C", 0.75, 0.25, 0.187], ["C", 0.05, 0.35, 0.187], ["C", 0.95, 0.65, 0.187], ["C", 0.25, 0.75, 0.187], ["Si", 0.0, 0.0, 0.1496], ["Si", 0.3, 0.1, 0.1496], ["Si", 0.2, 0.4, 0.1496], ["Si", 0.5, 0.5, 0.1496], ["Si", 0.4, 0.8, 0.1496], ["Si", 0.7, 0.9, 0.1496], ["Si", 0.6, 0.2, 0.1496], ["Si", 0.9, 0.3, 0.1496], ["Si", 0.8, 0.6, 0.1496], ["Si", 0.1, 0.7, 0.1496], ["C", 0.25, 0.25, 0.1122], ["C", 0.35, 0.95, 0.1122], ["C", 0.45, 0.65, 0.1122], ["C", 0.55, 0.35, 0.1122], ["C", 0.65, 0.05, 0.1122], ["C", 0.75, 0.75, 0.1122], ["C", 0.85, 0.45, 0.1122], ["C", 0.95, 0.15, 0.1122], ["C", 0.05, 0.85, 0.1122], ["C", 0.15, 0.55, 0.1122], ["Si", 0.0985, 0.199, 0.0754], ["Si", 0.2043, 0.8968, 0.0751], ["Si", 0.3046, 0.6007, 0.0733], ["Si", 0.3999, 0.3007, 0.0764], ["Si", 0.4982, 0.9988, 0.0768], ["Si", 0.596, 0.6987, 0.0734], ["Si", 0.7025, 0.3995, 0.0739], ["Si", 0.8027, 0.0966, 0.0771], ["Si", 0.9002, 0.7958, 0.0759], ["Si", 0.9965, 0.4964, 0.0735], ["C", 0.1528, 0.0474, 0.0397], ["C", 0.4486, 0.1483, 0.0408], ["C", 0.3511, 0.4462, 0.0368], ["C", 0.6458, 0.5479, 0.0334], ["C", 0.5454, 0.8555, 0.0373], ["C", 0.8524, 0.9468, 0.0402], ["C", 0.7556, 0.242, 0.0393], ["C", 0.0441, 0.3439, 0.0345], ["C", 0.9473, 0.6476, 0.0359], ["C", 0.259, 0.751, 0.0334], ["Si", 0.0082, 0.9799, 0.0047], ["Si", 0.2958, 0.1139, 0.0044], ["Si", 0.1972, 0.4012, 0.0015], ["Si", 0.5014, 0.4648, 0.9965], ["Si", 0.4033, 0.8299, 0.9933], ["Si", 0.6991, 0.9102, 0.0049], ["Si", 0.6044, 0.1854, 0.0074], ["Si", 0.9027, 0.2605, 0.9966], ["Si", 0.7917, 0.6228, 0.9972], ["Si", 0.1029, 0.6937, 0.001], ["O", 0.0123, 0.4675, 0.5992], ["Sc", 0.2266, 0.9644, 0.7809], ["Sc", 0.3964, 0.9816, 0.6893], ["O", 0.4269, 0.9868, 0.7594], ["Sc", 0.2062, 0.6099, 0.725], ["O", 0.2865, 0.7575, 0.4756], ["O", 0.1119, 0.2444, 0.6457], ["O", 0.1719, 0.7894, 0.757], ["O", 0.533, 0.2679, 0.7694], ["Sc", 0.4202, 0.9528, 0.893], ["O", 0.2545, 0.9951, 0.8565], ["O", 0.5544, 0.3117, 0.9755], ["O", 0.3523, 0.4452, 0.4749], ["O", 0.232, 0.6556, 0.5796], ["Si", 0.8593, 0.0169, 0.8279], ["Sc", 0.9796, 0.8633, 0.7284], ["O", 0.8912, 0.8691, 0.6636], ["Sc", 0.5292, 0.9261, 0.5945], ["O", 0.722, 0.2393, 0.6768], ["O", 0.7388, 0.4075, 0.6022], ["O", 0.3419, 0.9839, 0.9719], ["Sc", 0.7713, 0.142, 0.5473], ["O", 0.7382, 0.0826, 0.7934], ["Sc", 0.9043, 0.3389, 0.6441], ["O", 0.9449, 0.3642, 0.7123], ["O", 0.6281, 0.3916, 0.8833], ["O", 0.7399, 0.776, 0.9754], ["O", 0.5301, 0.4353, 0.7009], ["O", 0.8908, 0.1617, 0.6049], ["Sc", 0.0836, 0.1056, 0.5847], ["O", 0.8356, 0.3079, 0.9498], ["Sc", 0.4112, 0.3432, 0.8933], ["O", 0.9659, 0.0603, 0.5206], ["O", 0.0909, 0.5246, 0.779], ["O", 0.3516, 0.8753, 0.6316], ["O", 0.1496, 0.5465, 0.9751], ["Sc", 0.7912, 0.0451, 0.6563], ["O", 0.6274, 0.199, 0.5009], ["O", 0.4188, 0.4362, 0.6085], ["O", 0.2339, 0.232, 0.5631], ["O", 0.8255, 0.9318, 0.4754], ["Sc", 0.5326, 0.0802, 0.8069], ["Sc", 0.1092, 0.1398, 0.8536], ["O", 0.1649, 0.044, 0.4742], ["Sc", 0.9047, 0.5545, 0.7485], ["O", 0.8729, 0.687, 0.5913], ["Sc", 0.2148, 0.3976, 0.6088], ["Sc", 0.8953, 0.8364, 0.5419], ["O", 0.2105, 0.3032, 0.8748], ["O", 0.2537, 0.2563, 0.975], ["O", 0.4277, 0.1976, 0.6846], ["O", 0.4638, 0.7847, 0.9435], ["Sc", 0.6811, 0.7805, 0.8093], ["O", 0.0731, 0.8936, 0.5847], ["Sc", 0.5706, 0.3216, 0.6326], ["Sc", 0.6274, 0.6122, 0.9148], ["O", 0.6676, 0.631, 0.852], ["Sc", 0.0606, 0.6778, 0.6263], ["O", 0.8375, 0.6417, 0.5015], ["Sc", 0.1026, 0.2015, 0.7151], ["Sc", 0.7329, 0.7508, 0.6397], ["O", 0.4028, 0.4435, 0.8354], ["Sc", 0.2196, 0.3921, 0.807], ["Si", 0.5586, 0.5986, 0.7156], ["O", 0.0635, 0.7567, 0.5044], ["O", 0.8513, 0.3279, 0.5091], ["O", 0.4247, 0.6817, 0.6981], ["O", 0.4556, 0.5179, 0.9462], ["O", 0.891, 0.145, 0.865], ["O", 0.5112, 0.1467, 0.8825], ["O", 0.1589, 0.1988, 0.7895], ["O", 0.781, 0.4142, 0.7827], ["Sc", 0.6059, 0.4625, 0.8152], ["O", 0.0542, 0.8404, 0.9755], ["O", 0.5659, 0.1557, 0.5896], ["O", 0.4163, 0.1479, 0.4694], ["O", 0.6537, 0.0516, 0.9754], ["O", 0.7941, 0.8905, 0.8543], ["O", 0.0798, 0.3628, 0.4772], ["O", 0.214, 0.5545, 0.6578], ["O", 0.3829, 0.9751, 0.5456], ["Sc", 0.7857, 0.2453, 0.742], ["O", 0.8439, 0.7554, 0.7657], ["O", 0.1947, 0.0205, 0.7125], ["O", 0.5517, 0.8498, 0.4734], ["O", 0.7935, 0.5527, 0.9482], ["O", 0.5222, 0.8957, 0.8403], ["O", 0.5676, 0.6208, 0.7703], ["O", 0.7427, 0.9448, 0.5736], ["O", 0.0163, 0.6627, 0.6975], ["O", 0.9679, 0.1141, 0.9754], ["Sc", 0.7264, 0.2273, 0.9011], ["O", 0.6213, 0.54, 0.4755], ["Si", 0.4386, 0.3119, 0.7248], ["Sc", 0.3884, 0.652, 0.6264], ["Sc", 0.8514, 0.5002, 0.5559], ["O", 0.006, 0.9875, 0.8037], ["O", 0.6118, 0.9407, 0.6618], ["O", 0.293, 0.3824, 0.7385], ["Sc", 0.2318, 0.827, 0.5464], ["Sc", 0.4179, 0.1722, 0.5414], ["O", 0.9169, 0.0902, 0.7162], ["O", 0.5665, 0.7224, 0.6], ["O", 0.7067, 0.6212, 0.6918]]}, "structure_after_r2scan": {"lattice_angstrom": [[8.708, 4.354, 0.0], [-4.354, 8.708, 0.0], [0.0, 0.0, 29.1]], "sites_fractional": [["Si", 0.995, 0.0174, 0.4619], ["Si", 0.2887, 0.0957, 0.4405], ["Si", 0.212, 0.4059, 0.4454], ["Si", 0.4925, 0.4963, 0.4446], ["Si", 0.418, 0.804, 0.4422], ["Si", 0.6958, 0.8955, 0.4444], ["Si", 0.5782, 0.189, 0.4487], ["Si", 0.9242, 0.3226, 0.4577], ["Si", 0.773, 0.5983, 0.4528], ["Si", 0.1259, 0.7259, 0.453], ["C", 0.2477, 0.2533, 0.4081], ["C", 0.3527, 0.9488, 0.4072], ["C", 0.4524, 0.6483, 0.4081], ["C", 0.5494, 0.3441, 0.4112], ["C", 0.6468, 0.0504, 0.411], ["C", 0.7473, 0.745, 0.4107], ["C", 0.8505, 0.4553, 0.4162], ["C", 0.9461, 0.1596, 0.4189], ["C", 0.0498, 0.8583, 0.4148], ["C", 0.1526, 0.5621, 0.4142], ["Si", 0.0937, 0.2014, 0.3751], ["Si", 0.1958, 0.8995, 0.3738], ["Si", 0.2991, 0.603, 0.3734], ["Si", 0.4, 0.2988, 0.3726], ["Si", 0.5013, 0.0009, 0.3719], ["Si", 0.6021, 0.6982, 0.3723], ["Si", 0.7034, 0.3987, 0.3757], ["Si", 0.802, 0.1039, 0.3767], ["Si", 0.9031, 0.7998, 0.3762], ["Si", 0.9995, 0.5053, 0.3765], ["C", 0.15, 0.05, 0.3367], ["C", 0.45, 0.15, 0.3367], ["C", 0.35, 0.45, 0.3367], ["C", 0.65, 0.55, 0.3367], ["C", 0.55, 0.85, 0.3367], ["C", 0.85, 0.95, 0.3367], ["C", 0.75, 0.25, 0.3367], ["C", 0.05, 0.35, 0.3367], ["C", 0.95, 0.65, 0.3367], ["C", 0.25, 0.75, 0.3367], ["Si", 0.0, 0.0, 0.2992], ["Si", 0.3, 0.1, 0.2992], ["Si", 0.2, 0.4, 0.2992], ["Si", 0.5, 0.5, 0.2992], ["Si", 0.4, 0.8, 0.2992], ["Si", 0.7, 0.9, 0.2992], ["Si", 0.6, 0.2, 0.2992], ["Si", 0.9, 0.3, 0.2992], ["Si", 0.8, 0.6, 0.2992], ["Si", 0.1, 0.7, 0.2992], ["C", 0.25, 0.25, 0.2618], ["C", 0.35, 0.95, 0.2618], ["C", 0.45, 0.65, 0.2618], ["C", 0.55, 0.35, 0.2618], ["C", 0.65, 0.05, 0.2618], ["C", 0.75, 0.75, 0.2618], ["C", 0.85, 0.45, 0.2618], ["C", 0.95, 0.15, 0.2618], ["C", 0.05, 0.85, 0.2618], ["C", 0.15, 0.55, 0.2618], ["Si", 0.1, 0.2, 0.2244], ["Si", 0.2, 0.9, 0.2244], ["Si", 0.3, 0.6, 0.2244], ["Si", 0.4, 0.3, 0.2244], ["Si", 0.5, 1.0, 0.2244], ["Si", 0.6, 0.7, 0.2244], ["Si", 0.7, 0.4, 0.2244], ["Si", 0.8, 0.1, 0.2244], ["Si", 0.9, 0.8, 0.2244], ["Si", 1.0, 0.5, 0.2244], ["C", 0.15, 0.05, 0.187], ["C", 0.45, 0.15, 0.187], ["C", 0.35, 0.45, 0.187], ["C", 0.65, 0.55, 0.187], ["C", 0.55, 0.85, 0.187], ["C", 0.85, 0.95, 0.187], ["C", 0.75, 0.25, 0.187], ["C", 0.05, 0.35, 0.187], ["C", 0.95, 0.65, 0.187], ["C", 0.25, 0.75, 0.187], ["Si", 0.0, 0.0, 0.1496], ["Si", 0.3, 0.1, 0.1496], ["Si", 0.2, 0.4, 0.1496], ["Si", 0.5, 0.5, 0.1496], ["Si", 0.4, 0.8, 0.1496], ["Si", 0.7, 0.9, 0.1496], ["Si", 0.6, 0.2, 0.1496], ["Si", 0.9, 0.3, 0.1496], ["Si", 0.8, 0.6, 0.1496], ["Si", 0.1, 0.7, 0.1496], ["C", 0.25, 0.25, 0.1122], ["C", 0.35, 0.95, 0.1122], ["C", 0.45, 0.65, 0.1122], ["C", 0.55, 0.35, 0.1122], ["C", 0.65, 0.05, 0.1122], ["C", 0.75, 0.75, 0.1122], ["C", 0.85, 0.45, 0.1122], ["C", 0.95, 0.15, 0.1122], ["C", 0.05, 0.85, 0.1122], ["C", 0.15, 0.55, 0.1122], ["Si", 0.0985, 0.1989, 0.075], ["Si", 0.2045, 0.8974, 0.0746], ["Si", 0.3047, 0.6014, 0.0729], ["Si", 0.4003, 0.3012, 0.0758], ["Si", 0.498, 0.9994, 0.0765], ["Si", 0.5966, 0.699, 0.0732], ["Si", 0.7026, 0.399, 0.0735], ["Si", 0.8025, 0.097, 0.0766], ["Si", 0.9003, 0.7968, 0.0758], ["Si", 0.9972, 0.497, 0.0735], ["C", 0.1525, 0.0477, 0.0394], ["C", 0.4488, 0.149, 0.0402], ["C", 0.3523, 0.4476, 0.0361], ["C", 0.6484, 0.5483, 0.0332], ["C", 0.5458, 0.8558, 0.0371], ["C", 0.8523, 0.947, 0.0397], ["C", 0.7548, 0.2418, 0.0387], ["C", 0.0445, 0.3447, 0.0346], ["C", 0.9498, 0.6493, 0.0366], ["C", 0.2599, 0.7522, 0.0329], ["Si", 0.008, 0.9807, 0.004], ["Si", 0.2956, 0.1145, 0.004], ["Si", 0.1971, 0.402, 0.0011], ["Si", 0.5037, 0.4684, 0.9959], ["Si", 0.4047, 0.8318, 0.9925], ["Si", 0.6989, 0.9093, 0.0044], ["Si", 0.6037, 0.1858, 0.006], ["Si", 0.9038, 0.2614, 0.9968], ["Si", 0.7974, 0.623, 0.9979], ["Si", 0.1036, 0.6949, 0.0006], ["O", 0.0338, 0.4756, 0.5994], ["Sc", 0.255, 0.97, 0.7822], ["Sc", 0.4244, 0.9923, 0.692], ["O", 0.4553, 0.9932, 0.7613], ["Sc", 0.2336, 0.6153, 0.7252], ["O", 0.2894, 0.7578, 0.474], ["O", 0.1349, 0.2522, 0.6462], ["O", 0.2017, 0.7977, 0.755], ["O", 0.5566, 0.2734, 0.7724], ["Sc", 0.4462, 0.9587, 0.8941], ["O", 0.2867, 0.007, 0.8554], ["O", 0.5533, 0.3134, 0.9744], ["O", 0.3544, 0.4473, 0.4736], ["O", 0.2511, 0.6687, 0.5801], ["Si", 0.8896, 0.0249, 0.8283], ["Sc", 0.008, 0.8677, 0.729], ["O", 0.9233, 0.8713, 0.6622], ["Sc", 0.547, 0.9351, 0.596], ["O", 0.7496, 0.2441, 0.6769], ["O", 0.7621, 0.4004, 0.5996], ["O", 0.3423, 0.9857, 0.9711], ["Sc", 0.7808, 0.1606, 0.5506], ["O", 0.766, 0.0856, 0.7938], ["Sc", 0.929, 0.3446, 0.6446], ["O", 0.9691, 0.3701, 0.713], ["O", 0.6509, 0.4013, 0.8839], ["O", 0.7405, 0.7743, 0.9751], ["O", 0.5646, 0.4392, 0.704], ["O", 0.9148, 0.1661, 0.6058], ["Sc", 0.1039, 0.1146, 0.5841], ["O", 0.8398, 0.3117, 0.9499], ["Sc", 0.4375, 0.3525, 0.8938], ["O", 0.9693, 0.0669, 0.5193], ["O", 0.1183, 0.5323, 0.7796], ["O", 0.3773, 0.8847, 0.6353], ["O", 0.1499, 0.5476, 0.9748], ["Sc", 0.8219, 0.0495, 0.6582], ["O", 0.6373, 0.1936, 0.4999], ["O", 0.4416, 0.4452, 0.6109], ["O", 0.2519, 0.2436, 0.5622], ["O", 0.8322, 0.9305, 0.4742], ["Sc", 0.56, 0.0861, 0.8089], ["Sc", 0.1382, 0.1496, 0.8539], ["O", 0.168, 0.0427, 0.4734], ["Sc", 0.9326, 0.5603, 0.7506], ["O", 0.8907, 0.6944, 0.5905], ["Sc", 0.237, 0.4061, 0.6101], ["Sc", 0.907, 0.8485, 0.5423], ["O", 0.2395, 0.3119, 0.8752], ["O", 0.2518, 0.2564, 0.975], ["O", 0.457, 0.2067, 0.6865], ["O", 0.4692, 0.7897, 0.9431], ["Sc", 0.712, 0.7894, 0.8114], ["O", 0.0894, 0.9054, 0.5824], ["Sc", 0.5929, 0.3275, 0.6343], ["Sc", 0.648, 0.6127, 0.9148], ["O", 0.7, 0.6374, 0.8531], ["Sc", 0.0777, 0.6896, 0.6277], ["O", 0.8469, 0.6398, 0.4998], ["Sc", 0.1278, 0.2103, 0.7169], ["Sc", 0.7533, 0.7612, 0.6401], ["O", 0.4305, 0.4567, 0.8362], ["Sc", 0.2475, 0.4027, 0.8085], ["Si", 0.5878, 0.6047, 0.7166], ["O", 0.0694, 0.7595, 0.5043], ["O", 0.8548, 0.3327, 0.5085], ["O", 0.4517, 0.682, 0.6986], ["O", 0.4673, 0.5244, 0.945], ["O", 0.9207, 0.1565, 0.8638], ["O", 0.5406, 0.1548, 0.8814], ["O", 0.1857, 0.2104, 0.7901], ["O", 0.8065, 0.4183, 0.7838], ["Sc", 0.6332, 0.4723, 0.8159], ["O", 0.0538, 0.8408, 0.975], ["O", 0.5817, 0.1649, 0.5898], ["O", 0.4209, 0.1496, 0.4692], ["O", 0.6522, 0.0497, 0.9746], ["O", 0.8266, 0.9004, 0.856], ["O", 0.0813, 0.3631, 0.476], ["O", 0.2349, 0.566, 0.6575], ["O", 0.3952, 0.9808, 0.547], ["Sc", 0.812, 0.2514, 0.7426], ["O", 0.8723, 0.7621, 0.767], ["O", 0.2246, 0.0334, 0.7143], ["O", 0.554, 0.85, 0.4719], ["O", 0.8136, 0.556, 0.9488], ["O", 0.5518, 0.9002, 0.8425], ["O", 0.6001, 0.632, 0.7709], ["O", 0.7577, 0.9569, 0.5741], ["O", 0.0399, 0.6663, 0.699], ["O", 0.9677, 0.115, 0.9747], ["Sc", 0.7488, 0.2323, 0.898], ["O", 0.6244, 0.542, 0.4742], ["Si", 0.4671, 0.3198, 0.7273], ["Sc", 0.4094, 0.6625, 0.6273], ["Sc", 0.873, 0.507, 0.5558], ["O", 0.0359, 0.9948, 0.8037], ["O", 0.6411, 0.9475, 0.6624], ["O", 0.3222, 0.3939, 0.7395], ["Sc", 0.2436, 0.833, 0.5439], ["Sc", 0.4337, 0.1766, 0.5414], ["O", 0.9444, 0.0941, 0.7169], ["O", 0.5873, 0.7323, 0.5999], ["O", 0.7327, 0.6283, 0.6909]]}, "definitions": "The barrier for holes is the channel's valence edge less the insulator's, and that for electrons is the insulator's conduction edge less the channel's. By our own rule, the glass's valence edge passes over one filled level for every 20 anions, which in oxides usually puts it 0.2 to 0.7 eV under the highest, and with nitrogen can put it further. Its conduction edge passes over up to as many empty levels that are spread over fewer than ten atoms.", "run_times": ["r²SCAN and HSE06 on the channel's crystal in our DFT code (8 atoms): 9 s on 16 vCPUs (AMD EPYC).", "melt, quench and vibrations of the glass with PET-MAD, 6 runs (107 atoms): 1,843 to 2,151 s each on 4 vCPUs (AMD EPYC).", "r²SCAN relaxation of the glass in our DFT code, 6 runs (107 atoms): 164 to 900 s each on 16 vCPUs (AMD EPYC, Intel Xeon).", "levels of the glass in our DFT code, once with HSE06 and twice with dielectric-dependent PBE0, 6 runs (107 atoms): 231 to 603 s each on 16 vCPUs (AMD EPYC, Intel Xeon).", "melt and quench of the insulator on the channel with PET-MAD, 10 runs (234 atoms): 559 to 1,504 s each on 16 vCPUs (AMD EPYC, Intel Xeon).", "r²SCAN relaxation of the stack in our DFT code, 10 runs (234 atoms): 95 to 248 s each on 16 vCPUs (AMD EPYC, Intel Xeon)."]}